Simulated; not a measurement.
{"formula": "Nd2CuO4", "space_group": "I4/mmm", "property": "the electronic permittivity and Born charges in a chosen functional, on the same structure", "method": {"name": "the electrons' response, starting from the crystal as relaxed in r²SCAN+U (U = 3 eV on Cu)", "program": "our DFT code", "settings": {"functional": "pbesol"}, "in_general": "Perturbation theory in the chosen functional, with no U, gives the electrons' response to a uniform field, with local fields and exchange and correlation. The structure and magnetic order stay the ground state's, so a difference between functionals is the electrons' alone. Against about 20 crystals' measurements, the mean permittivity in PBEsol was typically 10% high, in r²SCAN 4% high and in HSE06 2% off, more at narrow gaps. Our DFT code, or in a repeat VASP, gives the permittivity and the Born charges, and our own scripts impose the crystal's symmetry and the charges' sum rule, and take square roots for the indices.", "caveats": ["Our PAW files hold the 4f electrons of Nd in the core, as those of a trivalent ion, so its 4f moments and levels are left out unless a method treats that shell by name."]}, "structure": {"cell": {"a": 3.957, "c": 12.247}, "sites": [["Nd", "4e", 0, 0, 0.351], ["Cu", "2a", 0, 0, 0], ["O", "4c", 0, 0.5, 0], ["O", "4d", 0, 0.5, 0.25]], "relaxed_in": "r²SCAN+U (U = 3 eV on Cu)", "starting_structure": "a measured one from the Crystallography Open Database"}, "values": {"electronic_permittivity_in_PBEsol": null, "refractive_index_in_PBEsol": null, "birefringence_in_PBEsol": null}, "notes_on_the_results": {"notes": ["Electronic permittivity: no result. In PBEsol this magnet came out with no gap, or almost none. Its states weren't searched in that functional, so that needn't be the lowest."]}, "run_times": {"this_calculation": ["Our DFT code, PBEsol single point, 2 runs (14 atoms, 128 k-points, spin-polarised): 36 s each on 4 vCPUs (AMD EPYC)."]}}